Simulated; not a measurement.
{"formula": "MgMn3Te4", "space_group": "P-4m2", "property": "a calculation that gave no result", "of": {"calculation": "magnetocrystalline anisotropy", "settings": {"functional": "r2SCAN", "self-consistent": false}}, "method": {"name": "magnetocrystalline anisotropy, for the crystal as relaxed in r²SCAN+rVV10", "program": "dft"}, "notes": ["The remaining notes are on the crystal's structure and ground state.", "Without a U, the gap in r²SCAN+rVV10 of a compound with moments on an open d shell can be several times too narrow.", "With spin–orbit coupling a gap in r²SCAN+rVV10 is usually too narrow, so it needn't be nearer the real one than the gap without.", "r²SCAN+rVV10 can choose the wrong magnetic order, or give one to a crystal that really has none."], "structure": {"cell": {"a": 4.462, "c": 12.656}, "sites": [["Mg", "1a", 0, 0, 0], ["Mn", "1d", 0, 0, 0.5], ["Mn", "2f", 0.5, 0.5, 0.2537], ["Te", "2g", 0, 0.5, 0.1307], ["Te", "2g", 0, 0.5, 0.6231]], "relaxed_in": "r²SCAN+rVV10", "starting_structure": "a calculated one from the Alexandria database"}, "ground_state": {"method": "r²SCAN+rVV10", "program": "dft", "energy_above_hull_meV_per_atom": 25, "magnetic_order": "antiferromagnetic"}, "notes_on_the_results": {"notes": ["The anisotropy is not settled, since the spins' response to spin–orbit coupling comes out unstable. An unstable response may be the method's fault, or the calculated collinear order may be no minimum."]}, "run_times": {"this_calculation": ["r²SCAN single point with force-theorem magnetic anisotropy, stopped by an error, 3 runs (16 atoms, 18 k-points, spin-polarised): 59 to 68 s each on 16 vCPUs (AMD EPYC), summing to 3.2 min."]}}